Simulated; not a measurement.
{"formula": "La3Pd7Ga2", "space_group": "I4/mmm", "property": "relaxed structure and formation energy", "method": {"name": "r²SCAN", "program": "dft", "known_error": "On alloys and other crystals with few anions or none in our tests, it missed measured formation enthalpies by 0.05 eV per atom and volumes by 1.5% on average. Its competing phases and elements may have used any of our builds. Put on one zero, their energies agreed within 0.13 meV per atom in nine of ten, but about one magnetic run in fifty ended in another state."}, "notes": ["A learned potential took the relaxation's first steps, and DFT finished it. No distortion of lower symmetry was looked for, except any that an order of spins or orbitals brings, so the crystal may be unstable against one.", "The hull is built from a list of measured and predicted phases of these elements, in the same method. Most of those were relaxed by a learned potential and then loosely by DFT, which in a few left the potential's cell as it was.", "In our tests the cohesive energies of 22 transition metals missed by 0.4 eV per atom on average, and a compound carries its elements' errors in proportion.", "The states at the Fermi level are averaged over about 0.1 eV.", "A label such as La1 counts that element's sites, in the structure's order.", "The formation energy is relative to double hcp La, fcc Pd (ferromagnetic in r²SCAN, unlike the real metal; the moments lower that metal by about 10 meV per Pd atom) and α-Ga.", "Our list of phases has no other structure of this formula, so none was compared."], "values": {"formation_energy_eV_per_atom": -0.797, "energy_above_hull_meV_per_atom": 88, "cohesive_energy_eV_per_atom": 4.64, "band_gap_eV": 0.0, "states_at_fermi_level_per_eV_per_atom": 0.43, "unenhanced_sommerfeld_coefficient_mJ_per_K2_per_mol_of_atoms": 1.02, "density_g_per_cm3": 8.89, "volume_Å3_per_atom": 20.24, "magnetic_order": "none", "dimensions_of_bonding": 3, "is_polar": false, "nearest_neighbours_Å": {"Pd–Ga": 2.48, "La–Pd": 2.94}, "neighbours": {"La1": "12 Pd (4 at 2.94 and 8 at 3.01 Å) [cuboctahedron]", "La2": "9 Pd (1 at 3.03, 4 at 3.15 and 4 at 3.46 Å) and 4 Ga at 3.26 Å", "Pd1": "4 La at 2.94 Å and 8 Pd at 3.01 Å [cuboctahedron]", "Pd2": "1 Ga at 2.54 Å and 5 La (1 at 3.03 and 4 at 3.15 Å)", "Pd3": "2 Ga at 2.48 Å (114° apart), 6 Pd (4 at 2.94 and 2 at 3.01 Å) and 4 La (2 at 3.01 and 2 at 3.46 Å) [distorted cuboctahedron]", "Ga": "5 Pd (4 at 2.48 and 1 at 2.54 Å) and 4 La at 3.26 Å"}, "lowest_mixture_of_other_formulas": [{"formula": "LaPd2Ga", "space_group": "Pnma", "share_of_atoms": 0.578, "formation_energy_eV_per_atom": -0.898, "structure_is_from": "the Materials Project"}, {"formula": "La4Pd12Ga", "space_group": "Im-3m", "share_of_atoms": 0.378, "formation_energy_eV_per_atom": -0.866, "structure_is_by_analogy": true}, {"formula": "La3Pd5", "space_group": "Fdd2", "share_of_atoms": 0.044, "formation_energy_eV_per_atom": -0.879, "structure_is_by_analogy": true}], "energy_above_that_mixture_meV_per_atom": 88}, "structure": {"cell": {"a": 4.156, "c": 28.132}, "sites": [["La", "2a", 0, 0, 0], ["La", "4e", 0, 0, 0.176], ["Pd", "2b", 0, 0, 0.5], ["Pd", "4e", 0, 0, 0.2837], ["Pd", "8g", 0, 0.5, 0.0775], ["Ga", "4e", 0, 0, 0.3741]], "relaxed_in": "r²SCAN", "before_relaxation": {"source": "a calculated one from the Alexandria database", "space_group": "I4/mmm", "cell": {"a": 4.172, "c": 28.319}, "sites": [["La", "2a", 0, 0, 0], ["La", "4e", 0, 0, 0.1758], ["Pd", "2b", 0, 0, 0.5], ["Pd", "4e", 0, 0, 0.2826], ["Pd", "8g", 0, 0.5, 0.0776], ["Ga", "4e", 0, 0, 0.3729]]}}, "notes_on_the_results": {"notes": ["No lower state came from starting with parallel spins."]}, "run_times": {"relaxation_and_ground_state": ["The learned potential PET-MAD, first guess at the structure, which DFT may not use (12 atoms): 10 s on 4 vCPUs (AMD EPYC).", "r²SCAN single point, 5 runs (12 atoms): from 12 s (144 k-points, light settings) to 30 s (400 k-points) on 4 vCPUs (Intel Xeon), summing to 93 s.", "r²SCAN relaxation (12 atoms, 243 k-points, 5 steps): 10 s on 16 vCPUs (Intel Xeon).", "r²SCAN single point with band energies (12 atoms, 200 k-points, bands at 106 k-points): 8 s on 16 vCPUs (AMD EPYC).", "Together these used 12 vCPU-minutes."]}}